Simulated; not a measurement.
{"material": "amorphous Al₂Zr₂O₇ on Si", "family": "amorphous insulators on silicon, germanium and other cubic channels", "design": {"channel": "Si", "host": "Al", "guest": "Zr", "share": 0.5, "nitrogen": 0}, "what": "band alignment of amorphous Al₂Zr₂O₇ and Si(001), as the mean of 10 stacks", "method": "A stack is periodic, with two abrupt interfaces on Si(001), and has no native oxide, interlayer, hydrogen or fixed charge. The insulator has just enough extra anions to take the electrons of the faces' cut bonds. The insulator was melted and quenched between the faces by the learned potential PET-MAD, with every mass set to 25 u, under restraints that keep the channel whole, its back bonds free of anions, the anions apart and the film unpolarised. Then r²SCAN relaxed it for up to about eight steps at one k-point, with the channel's inner planes held, and lined up the two sides by the potentials at their atoms. The insulator's edges are medians over 6 cells of the glass alone, which PET-MAD quenched and r²SCAN relaxed. They are from PBE0 with 1/ε∞ of exact exchange, in one snapshot of PET-MAD's zero-point and 300 K vibrations. The channel's edges are HSE06's at r²SCAN's lattice, with the valence edge raised as spin–orbit coupling raises r²SCAN's. The code is our DFT code, but for the channel's lattice and spin–orbit shift and the glass's ε∞, which are VASP's. The optical permittivity is from r²SCAN in VASP.", "check_against_measurements": {"summary": "This method failed its check, against internal photoemission from one group on 12 channels and photoemission from seven groups on silicon. Between channels, a change in the insulator's conduction edge over the channel's valence edge was 0.68 eV off (root mean square), where 0.5 was allowed and predicting no change gives 0.70. A change of insulator was 0.69 eV off for electrons, against 0.64, and 0.87 for holes, against 0.92. Without silica, both were about twice as far off as predicting no change. Against internal photoemission, the conduction edges of insulators other than silica lay 0.5 eV too low on silicon, on average, and 0.5 eV too high on germanium. Barriers for holes were 0.7 eV too high on average, and Al₂O₃'s and HfO₂'s on silicon 0.9 to 2.3 eV too high. Nine of the alloy channels weren't compared, SiGe among them. The channel's gap, which the barrier for electrons subtracts, is unchecked, as are the density, the permittivity and the bonds.", "properties": {}}, "caveats": ["The potential feels no long-range field, and it sets where the ions near the interface end up, and so the interface's dipole. Melting eight pairs again in r²SCAN moved their mean barriers by up to 0.7 eV, and the standard errors leave that out.", "A stack has a gap if r²SCAN gives it over 0.3 eV at its one k-point. The others are averaged in, and the mean is unsound if they are the majority.", "By our own rule, a cell is partly crystallised if its cations' strongest Bragg peak is over half a perfect crystal's. Glassy ones have 0.15 to 0.4 of it, and some lie between.", "The hybrid's gaps of these glasses can miss those of real films by about 2 eV either way. Silica's is 9.9 eV against a measured 8.9 (Afanas'ev and Stesmans, 2000)."], "against_photoemission": "This very pair wasn't compared. In the check's Al₂O₃ on Si, the insulator's conduction edge over the channel's valence edge is 1.37 eV below the median of 4 series of measurements (whose values span 0.6 eV), and the barrier for holes is 1.87 eV above the median of 6 series of measurements (whose values span 1.0 eV). In the check's Al₂Hf₂O₇ on Si, the insulator's conduction edge over the channel's valence edge is 0.76 eV below one group's measured value, and the barrier for holes is 1.77 eV above one group's measured value. In the check's AlLaO₃ on Si, the insulator's conduction edge over the channel's valence edge is within 0.1 eV of one group's measured value, and the barrier for holes is 0.36 eV above what follows from that group's gap of the insulator. In the check's ZrO₂ on Si, the insulator's conduction edge over the channel's valence edge is 0.57 eV below the median of 3 series of measurements (whose values span 1.0 eV), and the barrier for holes is 0.30 eV above the median of 3 series of measurements (whose values span 0.6 eV). This design may miss by another amount.", "percent_of_stacks_with_a_gap": 100.0, "channel_gap_ev": 1.117, "values": {"electron_barrier_ev": 1.27, "hole_barrier_ev": 3.947, "insulator_gap_ev": 6.334, "density_g_cm3": 4.207, "optical_permittivity": 3.596}, "standard_errors_of_sampling": {"electron_barrier_ev": 0.129, "hole_barrier_ev": 0.108, "insulator_gap_ev": 0.062, "density_g_cm3": 0.048, "optical_permittivity": 0.042}, "standard_deviation_between_stacks_ev": 0.321, "with_the_glass_edges_from": {"r2scan": {"electron_barrier_ev": 0.538, "hole_barrier_ev": 2.735}, "hse06": {"electron_barrier_ev": 0.88, "hole_barrier_ev": 3.504}, "dielectric_dependent_pbe0_at_rest": {"electron_barrier_ev": 1.36, "hole_barrier_ev": 4.095}}, "partly_crystallised_but_counted_with_the_rest": {"stacks": "0 of 10", "cells_of_the_glass": "0 of 6"}, "definitions": "The barrier for holes is the channel's valence edge less the insulator's, and that for electrons is the insulator's conduction edge less the channel's. By our own rule, the glass's valence edge passes over one filled level for every 20 anions, which in oxides usually puts it 0.2 to 0.7 eV under the highest, and with nitrogen can put it further. Its conduction edge passes over up to as many empty levels that are spread over fewer than ten atoms.", "run_times": ["r²SCAN and HSE06 on the channel's crystal in our DFT code (8 atoms): 26 s on 16 vCPUs (Intel Xeon).", "melt, quench and vibrations of the glass with PET-MAD, 6 runs (110 atoms): 1,083 to 4,447 s each on 4 vCPUs (AMD EPYC, Intel Xeon).", "r²SCAN relaxation of the glass in our DFT code, 6 runs (110 atoms): 102 to 348 s each on 16 vCPUs (AMD EPYC, Intel Xeon).", "levels of the glass in our DFT code, once with HSE06 and twice with dielectric-dependent PBE0, 6 runs (110 atoms): 188 to 1,112 s each on 16 vCPUs (AMD EPYC, Intel Xeon).", "melt and quench of the insulator on the channel with PET-MAD, 10 runs (225 atoms): 626 to 2,172 s each on 16 vCPUs (AMD EPYC, Intel Xeon).", "r²SCAN relaxation of the stack in our DFT code, 10 runs (225 atoms): 92 to 371 s each on 16 vCPUs (AMD EPYC, Intel Xeon)."]}